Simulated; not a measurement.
{"formula": "Hf3Zr3In2", "space_group": "Pmmm", "property": "electric field gradients and quadrupole couplings", "method": {"name": "r²SCAN", "program": "dft", "known_error": "In our tests on 74 crystals, 83 quadrupole couplings of various elements lay typically 10% from the measured ones, and within 25% four times in five, though small ones can be far off."}, "notes": ["The gradients are for atoms at rest. Vzz is the tensor's principal value of largest size. A coupling is the size of eQVzz/h, for the isotope's tabulated quadrupole moment Q (Stone, IAEA, INDC(NDS)-0833, 2021). A site's number counts its element's sites in the structure's order.", "Spin–orbit coupling is left out, which can move the gradients at and beside Hf and In. In our tests it moved some heavy elements' by next to nothing, and Bi's in Bi₂Se₃ by over half."], "caution": "Some of these results are doubtful; see the notes after them.", "values": {"sites": {"Hf1": {"Vzz_1e21_V_per_m2": -13.5, "asymmetry": 0.03, "isotope": "177Hf", "quadrupole_coupling_size_MHz": 1097, "highest_NQR_line_MHz": 235}, "Hf2": {"Vzz_1e21_V_per_m2": -11.0, "asymmetry": 0.02, "isotope": "177Hf", "quadrupole_coupling_size_MHz": 900, "highest_NQR_line_MHz": 193}, "Zr1": {"Vzz_1e21_V_per_m2": -2.46, "asymmetry": 0.01, "isotope": "91Zr", "quadrupole_coupling_size_MHz": 10.5, "highest_NQR_line_MHz": 3.14}, "Zr2": {"Vzz_1e21_V_per_m2": -4.03, "asymmetry": 0.1, "isotope": "91Zr", "quadrupole_coupling_size_MHz": 17.1, "highest_NQR_line_MHz": 5.13}, "Zr3": {"Vzz_1e21_V_per_m2": -2.89, "asymmetry": 0.15, "isotope": "91Zr", "quadrupole_coupling_size_MHz": 12.3, "highest_NQR_line_MHz": 3.67}, "In": {"Vzz_1e21_V_per_m2": -0.71, "asymmetry": 0.93, "Vzz_axis": "along c", "isotope": "115In", "quadrupole_coupling_size_MHz": 13.2, "highest_NQR_line_MHz": 2.04}}}, "structure": {"cell": {"a": 4.442, "b": 4.45, "c": 8.862}, "sites": [["Hf", "1a", 0, 0, 0], ["Hf", "2s", 0.5, 0, 0.2481], ["Zr", "1c", 0, 0, 0.5], ["Zr", "1f", 0.5, 0.5, 0], ["Zr", "1h", 0.5, 0.5, 0.5], ["In", "2r", 0, 0.5, 0.2492]], "relaxed_in": "r²SCAN", "starting_structure": "a calculated one from the Alexandria database"}, "ground_state": {"method": "r²SCAN", "program": "dft", "energy_above_hull_meV_per_atom": 6, "magnetic_order": "none"}, "notes_on_the_results": {"notes": ["By Löwdin's projections, In's p orbital along the axis of Vzz holds 0.89 electrons, and the two across it 0.89 each on average. These counts move charge from anions to cations, so they compare only between sites with like neighbours, and to about 0.03 electron. In our tests an imbalance of under 0.2 electron followed the gradient poorly.", "At Hf1, Hf2, Zr1, Zr2 and Zr3, a coarser mesh of k-points may change the gradient by up to a quarter, or by 0.04 × 10²¹ V/m² where it is small.", "Where the asymmetry is near 1, Vzz's sign and axis say little."]}, "run_times": {"this_property": ["r²SCAN single point with electric field gradients, 2 runs (8 atoms): 18 s (1,000 k-points) and 37 s (2,250 k-points) on 16 vCPUs (AMD EPYC).", "r²SCAN single point (8 atoms, 486 k-points): 48 s on 4 vCPUs (AMD EPYC).", "Together these used 18 vCPU-minutes."]}}